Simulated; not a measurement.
{"formula": "Tb2Ni2Sn", "space_group": "P4/mbm", "property": "surface energy and work function", "of": {"face": "(1 1 0)", "terminations": ["half a plane of Tb, with 2 Sn at 0.77 Å beneath it as cut", "half a plane of Tb, with Ni at 0.59 Å beneath it as cut"]}, "method": {"name": "r²SCAN on a slab", "program": "our DFT code", "known_error": "In our r²SCAN tests, work functions were 0.2 eV too low on average and up to 0.7 (37 faces of 16 crystals), and five elements' mean surface energies within 21% of measurement; compounds' are untested."}, "notes": ["The slab has no spin, so any moment that Ni would take up at the face is left out.", "The surface stress is rough: in our test on one face of a metal, it went from 0.8 to 1.9 N/m with the mesh and the thickness.", "The cut leaves half of one plane on each side, and a face that ends in a whole plane can have very different values.", "The slab's two sides differ, so its energy and stress are their means, and any pair of numbers is in the order of the terminations.", "The slab is bare and stoichiometric. A learned potential (PET-OMat) chose its cut and starting positions, from which r²SCAN relaxed it, with its middle held. A reconstruction may have been missed, and no other thickness was tried.", "The values leave out spin–orbit coupling.", "The remaining notes are on the crystal's structure and ground state.", "A real form can lie above another if it is made at high pressure or temperature. DFT can also misrank two forms, as r²SCAN puts rutile above anatase, and hcp Co above bcc.", "Tb is calculated as trivalent, with its 4f electrons held in the core, so their moment and levels are left out. Its PAW file is pslibrary's, regenerated with an added f projector that was set by agreement with VASP.", "The ground state's values with spin–orbit coupling are our DFT code's without it, plus the changes that VASP finds in r²SCAN, since our DFT code can't add it with our PAW files that hold 4f electrons in the core."], "caution": "The crystal's structure or ground state is in some doubt; see the notes after the results.", "structure": {"cell": {"a": 7.328, "c": 3.673}, "sites": [["Tb", "4g", 0.1758, 0.6758, 0], ["Ni", "4h", 0.381, 0.881, 0.5], ["Sn", "2b", 0, 0, 0.5]], "relaxed_in": "r²SCAN", "starting_structure": "a calculated one from the Materials Project", "slab": {"atoms": 60, "thickness_A": 15.5, "surface_cell": {"a": 3.67, "b": 20.73, "gamma": 90.0}}}, "values": {"mean_surface_energy_J_per_m2": 1.37, "work_function_eV": [3.83, 3.4], "mean_tensile_surface_stress_averaged_over_directions_N_per_m": 1.0, "outer_atoms_move_out_from_slab_middle_A": [{"Tb": -0.16}, {"Tb": -0.25}]}, "ground_state": {"method": "r²SCAN", "program": "our DFT code", "energy_above_hull_meV_per_atom": 21, "magnetic_order_without_4f_moments": "none"}, "notes_on_the_results": {"notes": ["The cut breaks 15.8 Tb–Sn (3.27 Å), 13.1 Tb–Ni (2.81 to 2.87 Å), 10.5 Ni–Sn (2.92 Å) and 1.3 Tb–Tb (3.64 Å) bonds per nm², for the two new faces together.", "Another cut of this face gives 1.33 J/m², as the mean of its two sides.", "Another cut of this face gives 1.41 J/m².", "The remaining notes are on the crystal's structure and ground state.", "Another structure of this formula, one from the Materials Project in space group Immm, lies 8 meV per atom below the crystal."]}, "run_times": {"this_property": ["The learned potential PET-OMat, first guess at the structure, which DFT may not use (10 atoms): 10 s on 4 vCPUs (Intel Xeon).", "The learned potential PET-OMat, screening and relaxations of candidate slabs, 3 runs (at most 112 atoms): from 31 s (1 face) to 2.0 min (10 faces) on 16 vCPUs (Intel Xeon), summing to 3.2 min.", "Our DFT code, r²SCAN relaxation in a fixed cell, 5 runs (cell with vacuum): from 34 s (20 atoms, 50 k-points, 5 steps) to 3.2 min (60 atoms, 20 k-points, 5 steps) on 16 vCPUs, summing to 7.5 min.", "Our DFT code, r²SCAN single point, 9 runs: from 22 s (10 atoms, 1,080 k-points) to 3.4 min (60 atoms, 45 k-points, cell with vacuum) on 16 vCPUs, summing to 9.9 min.", "Together these used 5.5 vCPU-hours.", "These runs were for 5 cuts of its faces together."]}}